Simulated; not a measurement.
{"subject": "A step of wet etching: the Si–Si bond of SiH(OH)₂–SiH₃, attacked in water by H₃O⁺ (hydrolysis), with 3 further water molecules", "context": "The cluster is a free molecule that stands for one site of silicon, with no lattice to hold it. The etchant is met in acid baths. Clusters and etchants are crossed systematically, so this needn't be a workable etch, and one step's rate isn't a film's etch rate.", "cluster_smiles": "O[SiH:1](O)[SiH3:2]", "etchant_smiles": "[OH3+:3]", "numbered_atoms": "1 is the centre, 2 leaves it, and 3 or an atom like it attacks. Protons on N, O, S and halogens are free to move, so the names are of the starting forms.", "total_charge": 1, "method": {"search": "A learned potential (OrbMol-v2), with a correction for the solvent that we fitted to DFT, searched at random for the complexes, intermediates and saddles, with protons passing directly or by way of the other molecules. It kept only paths on which the named etchant breaks the named bond, though a water may bind the centre too, and which leave the cluster's other bonds whole. So an attack by another of the molecules, on another bond or on a capping group may be faster. Most of that search ran on a quicker network that we taught to copy the potential, which then refined the lowest. All structures are closed shells, so no path by way of radicals, or of the solid's own electrons and holes, was searched.", "structures_and_vibrations": "B3LYP-D4 in PySCF, in a C-PCM continuum of water with SMD's radii (but at least 2 Å for metals), then converged the lowest candidates, followed each saddle downhill to both its ends by relaxations in short steps, and gave the vibrations, by differences of its forces. Its basis is def2-SVP on H to F, and def2-TZVP on heavier atoms without the main groups' f functions, with diffuse functions on N, chalcogens and halogens. Every structure, vibration and energy here is from DFT or beyond. ", "energies": "Final energies are single points by PySCF, in the def2-TZVPD basis with density fitting, in SMD's continuum of water at 25 °C, with SMD18's radii for Br and I and at least 2 Å for each metal. Elements past Kr have def2's scalar-relativistic core potentials, and there is no other relativity, no spin–orbit coupling and no counterpoise correction. The second continuum is C-PCM, with 1.2 times the van der Waals radii (1.32 Å for H, and at least 2.4 Å for metals) and no surface tensions. The values in a vacuum are on the same structures. There most ions with two or more negative charges don't bind their last electrons, which only the basis holds in. CCSD(T) is a composite estimate of its basis limit in a vacuum, with ωB97M-V's solvation energy added: Hartree–Fock in quadruple zeta, MP2's correlation extrapolated from triple and quadruple zeta (both by PySCF), and Psi4's DLPNO-CCSD(T) less its local MP2 in triple zeta, with its normal cut-offs, but for a tight one on pairs and looser ones on triples. The bases are jun-cc-pV(n+d)Z for H, B to F and Al to Cl, cc-pwCVnZ for the d block, and aug-cc-pwCVnZ less its highest diffuse shell for the heavier p block, with core potentials from Cu on. The d block's outer cores and the heavier p block's d shells are correlated, and other cores are frozen. On 14 small reactions of ours, the local approximation was 0.014 eV (0.6% of their mean size) from canonical CCSD(T) on average, and at most 0.04 eV (3%), and bound every complex a little too weakly.", "charges_and_bond_orders": "Charges, Wiberg's bond orders (both in intrinsic atomic orbitals) and frontier levels are ωB97M-V's in SMD. Atoms are numbered by their lines in that point's own structure, and angles are in degrees.", "free_energies": "A free energy adds to each method's energy the zero-point and thermal terms of a rigid rotor and harmonic oscillator, with Grimme's free-rotor entropy for soft modes, at 1 mol/L. Each state is the lowest arrangement that was found for it, with no symmetry number or entropy of conformers, so values are for one bond. Changes of conformer and of hydrogen bonds, the moves of protons away from an intermediate's centre or within the reactants' and products' complexes, and a metal's uptake of water are all taken to be fast.", "barriers_and_rates": "The barrier is the largest rise in free energy along the path, from the separate reactants, their complex, or any intermediate that is reached before that rise's top. B3LYP-D4, with estimated thermal terms, judges which minima off the path are so reached. But where such a minimum seemed deep enough to raise the barrier, and its way in lay within about 30 kJ/mol of that top, ωB97M-V at 25 °C settles it for all methods. Every method's barrier is along the path that is lowest by ωB97M-V, which needn't be its own lowest. Rates are Eyring's, with no tunnelling or recrossing. The continuum is that of pure water at 25 °C at every temperature, which is a rough stand-in for a hot or concentrated bath, and its own entropy is counted in the energy. Bringing molecules together costs a gas's entropy here, so a barrier from the separate reactants probably grows too fast with temperature, by roughly 15 kJ/mol in 100 K, and these rates give no reliable activation energy."}, "known_errors": "These calculations missed their check against measurements, in every method. On 31 measured rates of molecules in water, ωB97M-V's barriers are 13 kJ/mol (17%) off on average, which is over a hundredfold in rate. It orders 49 of 53 clearly different pairs of molecules' rates rightly, but its differences are about as far off as the measured ones are large. Against 19 etch rates of Si, Ge and their compounds, each taken as one site's barrier, it's 27 kJ/mol (30%) off, and orders only 16 of 21 clear pairs rightly, so it doesn't predict selectivities. Its 22 activation energies are 30 kJ/mol (51%) too low on average. No molecule tested an oxidation, fluoride's attack on Si, or any bond of Si or Ge but Si–O, and nothing tested HfO₂, ZrO₂, a low-k film or any III–V compound but AlN. For Si–Si and Si–H bonds, ωB97M-V's barriers are 4 kJ/mol (5%) off on average against five etch rates of silicon, in baths with no oxidant. H₃O⁺ has to stay beside the bond, and one of its own few waters attacks, so its barrier is probably higher than in a bath. Water's own path also runs in such a bath, so a barrier above water's doesn't mean that this etchant slows the step. In our own tests, three new searches in place of the one, with an earlier and less thorough way of following them up, moved 102 barriers by 4 kJ/mol (6%) on average, 13 of them by over 10, and by at most 26. Converging and vibrating the structures again in a triple-zeta basis on every atom moved 21 smaller cases' barriers by 1.2 kJ/mol (1.4%) on average, and by at most 4. The forces leave out the grid's response. Adding it, on a finer grid, moved 34 structures' free energies by 0.3 kJ/mol on average (0.4% of a typical barrier), and by at most 3.", "separate_reactants": {"about": "The zero of every level is the cluster alone at 1 mol/L, and the etchant together with its waters at 1 mol/L, each in the continuum.", "cluster": {"centre": "Si2", "centre's_charge": 1.24, "centre's_neighbours": [{"atoms": "Si2–Si4", "group": "SiH₃, which leaves", "length_ang": 2.342, "bond_order": 0.96, "charge": 0.35}, {"atoms": "Si2–O1", "group": "OH", "length_ang": 1.658, "bond_order": 0.75, "charge": -0.92, "hydrogen_bonds_accepted": 0, "angle_from_the_leaving_atom": 106}, {"atoms": "Si2–O3", "group": "OH", "length_ang": 1.658, "bond_order": 0.75, "charge": -0.92, "hydrogen_bonds_accepted": 0, "angle_from_the_leaving_atom": 106}, {"atoms": "Si2–H6", "group": "H", "length_ang": 1.486, "bond_order": 0.87, "charge": -0.21, "angle_from_the_leaving_atom": 115}], "highest_filled_eV": -10.141, "lowest_empty_eV": 0.832}, "etchant_with_its_waters": {"molecules": "H₃O⁺ + 3 H₂O", "highest_filled_eV": -12.24, "imaginary_modes_counted_as_real_per_cm": ["30i"]}}, "mechanism": "direct: no adduct of the new group was found to lie on the path", "lowest_path_found": [{"point": "the reactants' complex", "molecules": "Si₂H₆O₂ + H₃O⁺ + 3 H₂O", "energy_without_thermal_terms_by_ωB97M-V_kJ_per_mol": -34.7, "centre": "Si2", "centre's_charge": 1.24, "centre's_neighbours": [{"atoms": "Si2–Si4", "group": "SiH₃, which leaves", "length_ang": 2.352, "bond_order": 0.94, "charge": 0.32}, {"atoms": "Si2–O1", "group": "OH", "length_ang": 1.678, "bond_order": 0.68, "charge": -0.87, "hydrogen_bonds_accepted": 1, "angle_from_the_leaving_atom": 110}, {"atoms": "Si2–O3", "group": "OH", "length_ang": 1.648, "bond_order": 0.79, "charge": -0.89, "hydrogen_bonds_accepted": 1, "angle_from_the_leaving_atom": 112}, {"atoms": "Si2–H10", "group": "H", "length_ang": 1.481, "bond_order": 0.88, "charge": -0.18, "angle_from_the_leaving_atom": 114}]}, {"point": "saddle 1", "what": "Between the two ends of its descents, Si2–O6 forms, Si2–Si4 breaks, H9 moves from O1 to Si4, H18 moves from O6 to O7 and H22 moves from O8 to O1.", "unstable_mode_per_cm": "131i", "that_mode_mostly_changes": ["Si2–Si4", "Si4–H9"], "free_energy_at_25_C_kJ_per_mol": {"ωB97M-V": 140.8, "PBE0-D3(BJ)": 139.5, "r²SCAN-D4": 135.7, "LC-ωPBE-D3(BJ)": 157.9, "CCSD(T)": 153.6, "ωB97M-V in C-PCM": 160.1}, "energy_without_thermal_terms_by_ωB97M-V_kJ_per_mol": 77.2, "centre": "Si2", "centre's_charge": 1.61, "centre's_neighbours": [{"atoms": "Si2–Si4", "group": "SiH₃, which leaves", "length_ang": 3.213, "bond_order": 0.25, "charge": -0.25}, {"atoms": "Si2–O1", "group": "OH", "length_ang": 1.675, "bond_order": 0.67, "charge": -0.84, "hydrogen_bonds_accepted": 1, "angle_from_the_leaving_atom": 80}, {"atoms": "Si2–O3", "group": "OH", "length_ang": 1.642, "bond_order": 0.76, "charge": -0.9, "hydrogen_bonds_accepted": 0, "angle_from_the_leaving_atom": 83}, {"atoms": "Si2–O6", "group": "OH", "length_ang": 1.691, "bond_order": 0.63, "charge": -0.84, "hydrogen_bonds_accepted": 1, "angle_from_the_leaving_atom": 180}, {"atoms": "Si2–H10", "group": "H", "length_ang": 1.466, "bond_order": 0.84, "charge": -0.2, "angle_from_the_leaving_atom": 75}], "other_changing_bonds": [{"atoms": "O1–H22", "length_ang": 1.485, "bond_order": 0.2}, {"atoms": "Si4–H9", "length_ang": 2.68, "bond_order": 0.04}, {"atoms": "O6–H18", "length_ang": 1.449, "bond_order": 0.22}, {"atoms": "O7–H18", "length_ang": 1.052, "bond_order": 0.6}, {"atoms": "O8–H22", "length_ang": 1.042, "bond_order": 0.62}], "other_imaginary_modes_counted_as_real_per_cm": ["81i"]}, {"point": "the products' complex", "molecules": "SiH₄O₃ + SiH₄ + H₃O⁺ + 2 H₂O", "energy_without_thermal_terms_by_ωB97M-V_kJ_per_mol": -138.0, "centre": "Si2", "centre's_charge": 1.69, "centre's_neighbours": [{"atoms": "Si2–Si4", "group": "SiH₄, which leaves", "length_ang": 4.265, "bond_order": 0, "charge": 0.58}, {"atoms": "Si2–O1", "group": "OH", "length_ang": 1.653, "bond_order": 0.71, "charge": -0.88, "hydrogen_bonds_accepted": 1}, {"atoms": "Si2–O3", "group": "OH", "length_ang": 1.625, "bond_order": 0.81, "charge": -0.92, "hydrogen_bonds_accepted": 0}, {"atoms": "Si2–O6", "group": "OH", "length_ang": 1.658, "bond_order": 0.7, "charge": -0.88, "hydrogen_bonds_accepted": 1}, {"atoms": "Si2–H10", "group": "H", "length_ang": 1.467, "bond_order": 0.86, "charge": -0.2}]}], "barrier": {"range_over_the_methods_kJ_per_mol": 24.4, "that_range_as_percent_of_ωB97M-V's_barrier": 17, "by_ωB97M-V_it_runs": "from the separate reactants to saddle 1", "its_parts_by_ωB97M-V_kJ_per_mol": {"energy_in_a_vacuum": 244.9, "the_continuum": -167.7, "zero_point_energy": 7.8, "thermal_enthalpy": -5.2, "minus_T_times_entropy": 61.0}, "the_same_rise_by_the_structures'_B3LYP-D4_kJ_per_mol": 151.9}, "rates": [{"celsius": 25, "barrier_by_ωB97M-V_kJ_per_mol": 140.8, "log10_of_the_rate_per_second_with_1_mol_per_L_of_etchant": {"ωB97M-V": -11.9, "PBE0-D3(BJ)": -11.6, "r²SCAN-D4": -11.0, "LC-ωPBE-D3(BJ)": -14.9, "CCSD(T)": -14.1, "ωB97M-V in C-PCM": -15.3}, "log10_of_the_dilute_rate_constant_from_the_separate_reactants_by_ωB97M-V_L_per_mol_s": -11.9}, {"celsius": 80, "barrier_by_ωB97M-V_kJ_per_mol": 152.0, "log10_of_the_rate_per_second_with_1_mol_per_L_of_etchant": {"ωB97M-V": -9.6, "PBE0-D3(BJ)": -9.4, "r²SCAN-D4": -8.9, "LC-ωPBE-D3(BJ)": -12.2, "CCSD(T)": -11.5, "ωB97M-V in C-PCM": -12.5}}, {"celsius": 160, "barrier_by_ωB97M-V_kJ_per_mol": 168.4, "log10_of_the_rate_per_second_with_1_mol_per_L_of_etchant": {"ωB97M-V": -7.4, "PBE0-D3(BJ)": -7.2, "r²SCAN-D4": -6.7, "LC-ωPBE-D3(BJ)": -9.4, "CCSD(T)": -8.9, "ωB97M-V in C-PCM": -9.7}}], "another_path": {"mechanism": "associative: the centre takes a new group, and the bond breaks afterwards", "points": ["the reactants' complex", {"point": "saddle 2", "what": "Between the two ends of its descents, Si2–O6 forms and H18 moves from O6 to O7.", "unstable_mode_per_cm": "514i", "that_mode_mostly_changes": ["O6–H18", "O7–H18"], "free_energy_at_25_C_kJ_per_mol": {"ωB97M-V": 127.2, "PBE0-D3(BJ)": 116.1, "r²SCAN-D4": 107.4, "LC-ωPBE-D3(BJ)": 129.1, "CCSD(T)": 136.5, "ωB97M-V in C-PCM": 135.0}, "energy_without_thermal_terms_by_ωB97M-V_kJ_per_mol": 58.8, "note": "By ωB97M-V, with the thermal terms, it lies under a neighbouring minimum, and so is no barrier from that side.", "centre": "Si2", "centre's_charge": 1.3, "centre's_neighbours": [{"atoms": "Si2–Si4", "group": "SiH₃, which leaves", "length_ang": 2.45, "bond_order": 0.82, "charge": 0.18}, {"atoms": "Si2–O1", "group": "OH", "length_ang": 1.76, "bond_order": 0.55, "charge": -0.88, "hydrogen_bonds_accepted": 1, "angle_from_the_leaving_atom": 173}, {"atoms": "Si2–O3", "group": "OH", "length_ang": 1.723, "bond_order": 0.63, "charge": -0.83, "hydrogen_bonds_accepted": 1, "angle_from_the_leaving_atom": 96}, {"atoms": "Si2–O6", "group": "OH", "length_ang": 1.77, "bond_order": 0.55, "charge": -0.76, "hydrogen_bonds_accepted": 1, "angle_from_the_leaving_atom": 92}, {"atoms": "Si2–H10", "group": "H", "length_ang": 1.508, "bond_order": 0.81, "charge": -0.24, "angle_from_the_leaving_atom": 87}], "other_changing_bonds": [{"atoms": "O6–H18", "length_ang": 1.214, "bond_order": 0.41}, {"atoms": "O7–H18", "length_ang": 1.205, "bond_order": 0.42}]}, {"point": "intermediate 1", "what": "an adduct", "molecules": "Si₂H₇O₃⁻ + 2 H₃O⁺ + H₂O", "free_energy_at_25_C_kJ_per_mol": {"ωB97M-V": 131.1, "PBE0-D3(BJ)": 120.5, "r²SCAN-D4": 111.9, "LC-ωPBE-D3(BJ)": 134.3, "CCSD(T)": 140.1, "ωB97M-V in C-PCM": 142.9}, "energy_without_thermal_terms_by_ωB97M-V_kJ_per_mol": 57.0, "centre": "Si2", "centre's_charge": 1.31, "centre's_neighbours": [{"atoms": "Si2–Si4", "group": "SiH₃, which leaves", "length_ang": 2.466, "bond_order": 0.8, "charge": 0.16}, {"atoms": "Si2–O1", "group": "OH", "length_ang": 1.775, "bond_order": 0.53, "charge": -0.88, "hydrogen_bonds_accepted": 1, "angle_from_the_leaving_atom": 175}, {"atoms": "Si2–O3", "group": "OH", "length_ang": 1.732, "bond_order": 0.61, "charge": -0.82, "hydrogen_bonds_accepted": 1, "angle_from_the_leaving_atom": 93}, {"atoms": "Si2–O6", "group": "OH", "length_ang": 1.732, "bond_order": 0.61, "charge": -0.82, "hydrogen_bonds_accepted": 1, "angle_from_the_leaving_atom": 94}, {"atoms": "Si2–H10", "group": "H", "length_ang": 1.506, "bond_order": 0.81, "charge": -0.24, "angle_from_the_leaving_atom": 87}]}, {"point": "saddle 3", "what": "Between the two ends of its descents, Si2–Si4 breaks, H11 moves from O3 to Si4 and H22 moves from O8 to O3.", "unstable_mode_per_cm": "117i", "that_mode_mostly_changes": ["Si2–Si4"], "free_energy_at_25_C_kJ_per_mol": {"ωB97M-V": 149.6, "PBE0-D3(BJ)": 147.7, "r²SCAN-D4": 143.2, "LC-ωPBE-D3(BJ)": 168.6, "CCSD(T)": 162.3, "ωB97M-V in C-PCM": 172.6}, "energy_without_thermal_terms_by_ωB97M-V_kJ_per_mol": 77.1, "centre": "Si2", "centre's_charge": 1.59, "centre's_neighbours": [{"atoms": "Si2–Si4", "group": "SiH₃, which leaves", "length_ang": 3.176, "bond_order": 0.27, "charge": -0.25}, {"atoms": "Si2–O1", "group": "OH", "length_ang": 1.676, "bond_order": 0.68, "charge": -0.88, "hydrogen_bonds_accepted": 1, "angle_from_the_leaving_atom": 176}, {"atoms": "Si2–O3", "group": "OH", "length_ang": 1.672, "bond_order": 0.68, "charge": -0.84, "hydrogen_bonds_accepted": 1, "angle_from_the_leaving_atom": 81}, {"atoms": "Si2–O6", "group": "OH", "length_ang": 1.676, "bond_order": 0.68, "charge": -0.85, "hydrogen_bonds_accepted": 1, "angle_from_the_leaving_atom": 83}, {"atoms": "Si2–H10", "group": "H", "length_ang": 1.465, "bond_order": 0.85, "charge": -0.18, "angle_from_the_leaving_atom": 73}], "other_changing_bonds": [{"atoms": "O3–H22", "length_ang": 1.531, "bond_order": 0.18}, {"atoms": "O8–H22", "length_ang": 1.034, "bond_order": 0.64}], "other_imaginary_modes_counted_as_real_per_cm": ["22i"]}, "the products' complex"], "barrier_at_25_C_kJ_per_mol": {"ωB97M-V": 149.6, "PBE0-D3(BJ)": 147.7, "r²SCAN-D4": 143.2, "LC-ωPBE-D3(BJ)": 168.6, "CCSD(T)": 162.3, "ωB97M-V in C-PCM": 172.6}}, "net_reaction": {"about": "That bond's reaction with the neutral reagent, between separate molecules in the continuum with no explicit water, each at 1 mol/L but for water, which is pure. Against eight measured equilibria, ωB97M-V's net reactions are 28 kJ/mol (109%) too favourable for the four in which HF replaces a borate's OH, and 6 (47%) off on average for the rest.", "smiles": "O + O[SiH](O)[SiH3] >> O[SiH](O)O + [SiH4]", "free_energy_at_25_C_kJ_per_mol": {"ωB97M-V": -132.4, "PBE0-D3(BJ)": -112.4, "r²SCAN-D4": -127.3, "LC-ωPBE-D3(BJ)": -118.0, "CCSD(T)": -127.7, "ωB97M-V in C-PCM": -136.5}, "energy_without_thermal_terms_by_ωB97M-V_kJ_per_mol": -118.3}, "other_saddles_or_held_points": {"about": "These are the structures' own B3LYP-D4 energies, with no thermal terms, above the reactants' complex. None is on the paths above.", "list": [{"between": ["the reactants' complex", "an adduct"], "is_a_saddle": true, "energy_kJ_per_mol": 67.5, "changing_bonds_ang": ["Si–O 2.26"]}, {"between": ["the products' complex", "an intermediate with the bond broken and a new group on the centre"], "is_a_saddle": true, "energy_kJ_per_mol": 112.9, "changing_bonds_ang": ["Si–H 1.90", "O–H 1.18"]}, {"between": ["the products' complex", "an adduct"], "is_a_saddle": true, "energy_kJ_per_mol": 148.8, "changing_bonds_ang": ["Si–Si 3.20"]}, {"between": ["the products' complex", "a side reaction's product"], "is_a_saddle": true, "energy_kJ_per_mol": 151.2, "changing_bonds_ang": ["O–H 1.48", "Si–Si 3.11", "O–H 1.53", "O–H 1.04", "O–H 1.03"]}]}, "starts_in_the_search": 7769, "series": ["Si–SiH₃, with H or OH on the centre, in which what changes is the number of OH groups on the centre", "SiH(OH)₂–SiH₃ with each etchant"], "structures_ang": {"the separate cluster": ["O -0.580 -1.739 -0.447", "Si -0.658 -0.163 0.062", "O -0.784 -0.036 1.710", "Si 1.394 0.815 -0.506", "H -1.400 -2.255 -0.507", "H -1.851 0.473 -0.554", "H -1.647 -0.178 2.130", "H 1.439 2.221 -0.027", "H 2.509 0.057 0.121", "H 1.578 0.806 -1.981"], "the reactants' complex": ["O 0.756 1.771 0.431", "Si -0.914 1.628 0.351", "O -1.239 0.074 0.793", "Si -1.649 2.091 -1.835", "O 2.208 -0.325 1.078", "O 0.395 -1.186 2.669", "O 1.912 -1.813 -0.953", "O -0.838 -1.806 -1.106", "H 1.188 2.612 0.209", "H -1.518 2.493 1.390", "H -1.137 -0.636 0.104", "H -3.134 2.094 -1.895", "H -1.146 3.421 -2.273", "H -1.130 1.052 -2.763", "H 1.579 -0.713 1.795", "H 1.760 0.534 0.804", "H 2.237 -2.719 -0.825", "H 0.387 -0.785 3.553", "H -0.330 -0.742 2.169", "H 2.132 -0.959 0.255", "H 0.932 -1.892 -1.059", "H -1.184 -1.536 -1.974", "H -1.265 -2.658 -0.917"], "saddle 1": ["O 0.839 -0.730 0.865", "Si 0.216 -1.356 -0.558", "O -1.318 -0.914 -0.942", "Si -1.259 -3.266 1.563", "O -0.119 3.133 -0.087", "O 0.997 -0.362 -1.682", "O 0.243 1.923 -2.359", "O 1.510 1.668 1.296", "H 0.432 -1.188 1.630", "H 0.674 -2.708 -0.893", "H -1.999 -1.293 -0.363", "H -1.688 -3.285 3.024", "H -2.575 -3.745 0.960", "H -0.521 -4.597 1.536", "H -1.037 3.091 0.235", "H 0.854 2.276 0.804", "H 0.115 4.078 -0.099", "H 0.554 0.954 -2.093", "H 1.941 -0.505 -1.856", "H -0.587 1.856 -2.866", "H 0.050 2.437 -1.502", "H 1.230 0.677 1.136", "H 1.447 1.857 2.251"], "the products' complex": ["O -0.263 -1.297 0.533", "Si -1.551 -0.772 -0.360", "O -2.654 0.036 0.518", "Si 2.185 -2.519 -1.448", "O 0.236 2.312 0.000", "O -0.890 0.319 -1.420", "O -1.845 2.489 1.560", "O 1.646 0.623 1.222", "H -0.381 -2.018 1.172", "H -2.225 -1.889 -1.031", "H -2.422 0.895 0.945", "H 1.635 -3.596 -0.591", "H 3.220 -3.092 -2.346", "H 2.802 -1.465 -0.608", "H -0.162 1.706 -0.690", "H -0.530 2.510 0.639", "H 0.903 1.691 0.523", "H -0.261 0.000 -2.089", "H 1.104 -1.930 -2.277", "H -1.657 2.503 2.513", "H -2.460 3.225 1.405", "H 1.077 -0.162 1.042", "H 2.493 0.431 0.788"], "saddle 2": ["O -1.560 0.023 0.433", "Si -0.365 -1.256 0.239", "O 0.669 -0.530 1.410", "Si 1.109 -3.151 -0.246", "O -1.016 2.533 0.231", "O -0.162 -0.612 -1.397", "O -0.692 1.596 -2.232", "O 0.862 1.945 1.817", "H -2.223 -0.197 1.102", "H -1.379 -2.259 0.730", "H 1.528 -0.957 1.553", "H 1.387 -3.886 1.029", "H 0.393 -4.142 -1.113", "H 2.450 -2.964 -0.894", "H -1.712 3.152 0.505", "H 1.735 2.249 1.508", "H -1.372 1.590 0.357", "H -0.439 0.492 -1.820", "H 0.564 -0.979 -1.927", "H -0.790 2.169 -1.419", "H 0.070 1.936 -2.731", "H 0.808 0.904 1.674", "H 0.137 2.344 1.190"], "intermediate 1": ["O -1.340 0.494 0.562", "Si -0.572 -1.094 0.362", "O 0.704 -0.484 1.361", "Si 0.396 -3.359 0.262", "O -0.219 2.664 -0.182", "O -0.402 -0.802 -1.337", "O -0.039 1.417 -2.407", "O 1.529 1.867 1.499", "H -2.295 0.457 0.409", "H -1.838 -1.744 0.855", "H 1.461 -1.078 1.474", "H 0.308 -4.005 1.613", "H -0.446 -4.230 -0.622", "H 1.807 -3.613 -0.187", "H -0.729 3.482 -0.067", "H 0.904 2.362 0.851", "H -0.792 1.880 0.148", "H -0.230 0.457 -1.982", "H 0.072 -1.478 -1.845", "H -0.758 1.631 -3.030", "H -0.093 2.073 -1.621", "H 1.177 0.863 1.496", "H 1.395 2.239 2.390"], "saddle 3": ["O -1.635 0.631 0.675", "Si -0.827 -0.821 0.450", "O 0.518 -0.439 1.366", "Si 0.711 -3.590 0.226", "O -0.254 2.776 -0.184", "O -0.563 -0.766 -1.204", "O 0.018 1.450 -2.361", "O 1.604 1.879 1.341", "H -2.587 0.644 0.495", "H -1.749 -1.859 0.919", "H 1.167 -1.170 1.318", "H 0.246 -4.409 1.422", "H 0.024 -4.402 -0.865", "H 2.109 -4.175 0.080", "H -0.617 3.676 -0.142", "H 0.942 2.402 0.758", "H -0.935 2.154 0.190", "H -0.231 0.531 -1.964", "H -0.047 -1.520 -1.540", "H -0.642 1.679 -3.043", "H -0.072 2.120 -1.586", "H 1.202 0.929 1.417", "H 1.618 2.281 2.230"]}, "run_times": ["search by a learned potential (OrbMol-v2) plus a model of solvation, 2 runs (13 to 23 atoms): 310 to 1,576 s each on 16 vCPUs (AMD EPYC).", "convergence of saddles, with the descents to their ends, by B3LYP-D4 in C-PCM water, in PySCF, 12 runs (23 atoms): 90 to 1,113 s each on 8 vCPUs (AMD EPYC, Intel Xeon).", "relaxation of the lowest candidates by B3LYP-D4 in C-PCM water, in PySCF, 4 runs (23 atoms): 37 to 852 s each on 8 vCPUs (AMD EPYC).", "vibrations by B3LYP-D4 in C-PCM water, in PySCF, 6 runs (23 atoms): 368 to 566 s each on 16 vCPUs (AMD EPYC, Intel Xeon).", "def2-TZVPD single points in PySCF, in four functionals in SMD water, and in ωB97M-V also in C-PCM and a vacuum, 13 runs (3 to 23 atoms): 18 to 609 s each on 4 vCPUs (AMD EPYC, Intel Xeon).", "search by a learned potential (OrbMol-v2) plus a model of solvation, 4 runs (3 to 10 atoms): 10 to 215 s each on 4 vCPUs (AMD EPYC).", "relaxation of the lowest candidates by B3LYP-D4 in C-PCM water, in PySCF, 5 runs (3 to 13 atoms): 15 to 112 s each on 4 vCPUs (AMD EPYC).", "vibrations by B3LYP-D4 in C-PCM water, in PySCF, 5 runs (3 to 13 atoms): 7 to 149 s each on 4 vCPUs (AMD EPYC, Intel Xeon)."]}